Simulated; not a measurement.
{"formula": "Ti8FeRh3", "space_group": "P4/mmm", "property": "plasma frequency and Fermi velocity", "method": {"name": "r²SCAN", "program": "The DFT code and BoltzTraP2 26.3.1", "known_error": "In our tests on 28 metals, its plasma frequencies missed the measured ones by 13% in the median and were mostly too high, most of all in the magnets Fe and FeSn, at 1.7 and 2.6 times the measured."}, "notes": ["BoltzTraP2 interpolated the bands from 306 irreducible k-points. The sums over the Fermi surface are at 300 K, without spin–orbit coupling. The plasma frequency is Drude's, unscreened. All electrons are taken to have one mean free path λ, which isn't calculated. Correlations that make electrons heavier are left out.", "These are the figures of the magnetic order that is given, and can change much with that order.", "The remaining notes are on the crystal's structure and ground state.", "r²SCAN puts the magnetic metals Cr, Fe and Co too low in energy beside many of their compounds, so one that has been made can seem unstable, most of all where that element is among its competing phases."], "caution": "The crystal's structure or ground state is in some doubt; see the notes after the results.", "structure": {"cell": {"a": 3.037, "c": 19.463}, "sites": [["Ti", "2g", 0, 0, 0.1658], ["Ti", "2g", 0, 0, 0.3286], ["Ti", "2h", 0.5, 0.5, 0.0739], ["Ti", "2h", 0.5, 0.5, 0.4183], ["Fe", "1a", 0, 0, 0], ["Rh", "1b", 0, 0, 0.5], ["Rh", "2h", 0.5, 0.5, 0.2471]], "relaxed_in": "r²SCAN", "starting_structure": "a calculated one, made by putting other elements into a structure from the Materials Project or the Crystallography Open Database and relaxing it with the learned potential PET-OMat"}, "values": {"plasma_frequency_eV": 3.37, "rms_fermi_velocity_1e5_m_per_s": 3.48, "resistivity_times_mean_free_path_1e-16_ohm_m2": 15.6, "lowest_plasma_frequency_eV": 1.81, "highest_plasma_frequency_eV": 3.92, "resistivity_times_mean_free_path_along_best_axis_1e-16_ohm_m2": 11.5, "resistivity_times_mean_free_path_along_worst_axis_1e-16_ohm_m2": 51.4, "spin_polarisation_of_current_percent": -1}, "ground_state": {"method": "r²SCAN", "program": "dft", "energy_above_hull_meV_per_atom": 21, "magnetic_order": "ferrimagnetic", "kind_of_order_is_decided_in_this_method": false}, "notes_on_the_results": {"notes": ["The plasma frequency is 3.92 eV in the ab plane and 1.81 along c, with a root mean square of 3.37.", "The resistivity times λ is 11.5 × 10⁻¹⁶ Ω m² in the ab plane and 51.4 along c, with a harmonic mean of 15.6.", "The mean plasma frequency is 2.37 eV for the majority spin and 2.40 eV for the minority spin, which add in squares. In these sums the two spins have 0.26 and 0.28 states per eV and atom, with root-mean-square velocities of 3.54 and 3.42 × 10⁵ m/s. With one relaxation time, the current's spin polarisation is 1%, in favour of the minority spin.", "The remaining notes are on the crystal's structure and ground state.", "The magnetic order is undecided, since the lowest states are too close to rank with confidence. DFT often gives a metal weak moments that the real one lacks, so this one's may not be real."]}, "run_times": {"this_property": ["r²SCAN single point with band energies, 5 runs (12 atoms, 512 k-points, spin-polarised): from 30 s (bands at 63 k-points) to 47 s (bands at 320 k-points) on 16 vCPUs (AMD EPYC), summing to 3.2 min.", "BoltzTraP2, band interpolation and Boltzmann transport, 3 runs (12 atoms, 27 bands): from 6 s (135 irreducible k-points) to 7 s (306 irreducible k-points) on 4 vCPUs (AMD EPYC), summing to 20 s.", "Together these used 53 vCPU-minutes."]}}